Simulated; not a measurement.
{"formula": "Li6NI2F", "space_group": "Pmmn", "property": "band gap", "method": {"name": "HSE06, without phonons or spin–orbit coupling, but for the values that name the coupling", "program": "dft", "known_error": "In our tests on 150 semiconductors to which it gave 1 to 4 eV, HSE06 missed the measured gap by 0.3 eV on average, and was up to about 1 eV too narrow in ionic ones."}, "notes": ["HSE06's band edges were sought on its k-mesh, at points where the ground state's bands lie at or near their edges, and where its own levels pointed to a narrower gap. So a place that symmetry doesn't fix is usually taken from those bands, and is only rough.", "The change that spin–orbit coupling makes to the gap is from HSE06 made self-consistent with it.", "Coordinates of k are in the reciprocal axes of the conventional cell."], "values": {"band_gap_eV": 3.18, "gap_type": "indirect", "valence_top_at": "near k = (0.37, 0, 0)", "conduction_bottom_at": "Γ", "least_direct_gap_eV": 3.3, "least_direct_gap_at": "Γ", "band_gap_with_spin_orbit_eV": 3.16, "least_direct_gap_with_spin_orbit_eV": 3.25}, "structure": {"origin_choice": 2, "cell": {"a": 6.295, "b": 7.944, "c": 7.024}, "sites": [["Li", "4e", 0.25, 0.4985, 0.1943], ["Li", "4f", 0.0274, 0.25, 0.9938], ["Li", "4f", 0.0432, 0.25, 0.3784], ["N", "2a", 0.25, 0.25, 0.1826], ["I", "4e", 0.25, 0.0111, 0.693], ["F", "2b", 0.25, 0.75, 0.1262]], "relaxed_in": "r²SCAN", "starting_structure": "a calculated one from the Alexandria database"}, "ground_state": {"method": "r²SCAN", "program": "dft", "energy_above_hull_meV_per_atom": 78, "band_gap_eV": 2.62, "band_gap_with_spin_orbit_eV": 2.61, "magnetic_order": "none"}, "run_times": {"this_property": ["HSE06 single point with band energies, 2 runs (20 atoms): 8 s (3×3×3 k-mesh, bands at 1 k-point) and 43 s (36 k-points, bands at 8 k-points) on 16 vCPUs.", "HSE06+SOC single point with band energies (20 atoms, 3×3×3 k-mesh, bands at 1 k-point): 61 s on 32 vCPUs (Intel Xeon).", "Together these used 46 vCPU-minutes."]}}